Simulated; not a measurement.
{"formula": "Pd2Cu9Au", "space_group": "P4/mmm", "property": "orbital make-up of the electronic states", "method": {"name": "r²SCAN, with Löwdin's projections of the states", "program": "our DFT code", "known_error": "In our tests on 61 crystals, our DFT code and VASP agreed within 0.05 eV on a centre and 1 point on a share nine times in ten, but another choice of orbitals often changes a share by 10 to 60% of itself, and typically moves a centre by 0.1 eV, or by 0.3 for an early metal's d and 0.7 for a metal's p."}, "notes": ["Our DFT code projects the states on free atoms' orbitals, made orthogonal by Löwdin's method, and our own script averages over energy, so counts and shares are approximate.", "A shell's centre is the mean energy of the middle 80% of its filled states, over all its element's atoms, and its marks are the means around their 10% and 90% points. Its count includes its share of the bonds, so a formally empty shell has one too.", "Energies are from the Fermi level, and states are counted down to −12 eV. A shell may have gaps between its marks, so its centre is a mean and needn't be a level. Weight in a distant band can pull a mark far out, and the centre too.", "Densities of states are of both spins, and are converged to about 5%, except beside narrow peaks and in dips. Those at the Fermi level are averaged over about 0.1 eV, so beside a steep edge they take in its tail.", "These states are calculated without spin–orbit coupling, which would split Au 5d."], "caution": "Some of these results are doubtful; see the notes after them.", "structure": {"cell": {"a": 3.694, "c": 11.066}, "sites": [["Pd", "2g", 0, 0, 0.3352], ["Cu", "1c", 0.5, 0.5, 0], ["Cu", "2e", 0, 0.5, 0.5], ["Cu", "2h", 0.5, 0.5, 0.3358], ["Cu", "4i", 0, 0.5, 0.171], ["Au", "1a", 0, 0, 0]], "relaxed_in": "r²SCAN", "starting_structure": "a calculated one from the Alexandria database"}, "values": {"filled_shells": {"Pd 4d": {"electrons_per_atom": 9.5, "centre_eV": -3.02, "lower_mark_eV": -4.9, "upper_mark_eV": -1.0}, "Cu 3d": {"electrons_per_atom": 9.8, "centre_eV": -2.54, "lower_mark_eV": -4.2, "upper_mark_eV": -1.3}, "Au 5d": {"electrons_per_atom": 9.7, "centre_eV": -5.19, "lower_mark_eV": -6.4, "upper_mark_eV": -2.2}}, "states_at_the_fermi_level_per_eV_per_atom": 0.28, "mean_states_per_eV_per_atom_in_ranges_from_the_fermi_level": {"−1.5 to 0 eV": 1.15, "−0.3 to 0 eV": 0.36, "0 to 0.3 eV": 0.24, "0 to 1.5 eV": 0.24}, "shares_at_the_fermi_level_percent": {"Cu 3d": 32, "Pd 4d": 9, "Au 5d": 1, "the rest": 58}, "states_at_the_fermi_level_per_eV_per_atom_of_its_element": {"Pd 4d": 0.15, "Cu 3d": 0.12, "Au 5d": 0.049}}, "ground_state": {"method": "r²SCAN", "program": "our DFT code", "energy_above_hull_meV_per_atom": 1, "magnetic_order": "none"}, "notes_on_the_results": {"notes": ["Within 1.5 eV of the Fermi level the density of states, per eV and atom and averaged over about 0.1 eV, is highest (3.10) at −1.45 eV. Within 1.5 eV of the Fermi level it is lowest (0.19) at +0.55 eV.", "The rest of the states lies in shells that aren't named, such as most elements' outer s, or in no orbital, as between the atoms. At the Fermi level it is so large that the named shells are a poor description. Most metals' empty p shells aren't projected on, so their neighbours' counts and shares take in part of that weight."]}, "run_times": {"this_property": ["Our DFT code, r²SCAN single point with density of states (12 atoms, 400 k-points, 1,944-point k-mesh for the density of states): 33 s on 16 vCPUs (AMD EPYC)."]}}